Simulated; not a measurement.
{"formula": "Rb6SrCl8", "space_group": "Fm-3m", "property": "orbital make-up of the electronic states", "method": {"name": "r²SCAN+rVV10, with Löwdin's projections of the states", "program": "our DFT code", "known_error": "In our tests on 61 crystals, our DFT code and VASP agreed within 0.05 eV on a centre and 1 point on a share nine times in ten, but another choice of orbitals often changes a share by 10 to 60% of itself, and typically moves a centre by 0.1 eV, or by 0.3 for an early metal's d and 0.7 for a metal's p."}, "notes": ["Our DFT code projects the states on free atoms' orbitals, made orthogonal by Löwdin's method, and our own script averages over energy, so counts and shares are approximate.", "A shell's centre is the mean energy of the middle 80% of its filled states, over all its element's atoms, and its marks are the means around their 10% and 90% points. Its count includes its share of the bonds, so a formally empty shell has one too.", "Energies are from the valence-band top, and states are counted down to −17 eV. A shell may have gaps between its marks, so its centre is a mean and needn't be a level. Weight in a distant band can pull a mark far out, and the centre too.", "The shares of the highest filled and the lowest empty state are means over any states that are degenerate with them. Those within 0.3 eV can differ, since a flatter band nearby can outweigh that state.", "The empty d shell of Sr is projected on for the shares, and not for the counts.", "The d shell of Sr is wide enough to take in part of the neighbours' states, so its weight in the filled states can be too high.", "These states are calculated without spin–orbit coupling, which would split Rb 4p.", "The remaining notes are on the crystal's structure and ground state.", "The gap of a halide in r²SCAN+rVV10 is typically 25 to 35% too narrow, by our tests."], "caution": "Some of these results are doubtful; see the notes after them.", "values": {"filled_shells": {"Rb 4p": {"electrons_per_atom": 6.0, "centre_eV": -8.11, "lower_mark_eV": -8.2, "upper_mark_eV": -8.0}, "Cl 3p": {"electrons_per_atom": 5.8, "centre_eV": -0.38, "lower_mark_eV": -0.8, "upper_mark_eV": -0.1}}, "shares_within_0.3_eV_of_the_valence_band_top_percent": {"Cl 3p": 98, "the rest": 2}, "shares_within_0.3_eV_of_the_conduction_band_bottom_percent": {"Cl 3p": 1, "the rest": 99}, "shares_of_the_highest_filled_state_percent": {"Cl 3p": 99, "the rest": 1}, "shares_of_the_lowest_empty_state_percent": {"the rest": 100}}, "structure": {"cell": {"a": 13.05}, "sites": [["Rb", "24d", 0, 0.25, 0.25], ["Sr", "4a", 0, 0, 0], ["Cl", "8c", 0.25, 0.25, 0.25], ["Cl", "24e", 0.2214, 0, 0]], "relaxed_in": "r²SCAN+rVV10", "starting_structure": "a calculated one from the Alexandria database"}, "ground_state": {"method": "r²SCAN+rVV10", "program": "our DFT code", "energy_above_hull_meV_per_atom": 24, "magnetic_order": "none"}, "notes_on_the_results": {"notes": ["The highest energy at which Rb 4p holds most of the states is −7.99 eV, and the next band begins 6.85 eV above that.", "The rest of the states lies in shells that aren't named, such as most elements' outer s, or in no orbital, as between the atoms. At the conduction-band bottom it is so large that the named shells are a poor description. Most metals' empty p shells aren't projected on, so their neighbours' counts and shares take in part of that weight."]}, "run_times": {"this_property": ["Our DFT code, r²SCAN+rVV10 single point with density of states, 2 runs (15 atoms, 4×4×4 k-mesh, 8×8×8 k-mesh for the density of states): 12 to 30 s each on 16 vCPUs.", "Of these, the runs added for the analysis of the shells (methods run: r²SCAN+rVV10) used 3.2 vCPU-minutes.", "Of these, the runs added for the analysis of the band edges (methods run: r²SCAN+rVV10) used 8.0 vCPU-minutes.", "A calculation may also rest on runs that weren't added for it."]}}